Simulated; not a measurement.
{"what": "the Ti 2p, O 1s and Mo 3d XPS lines at a defect", "defect": "Ti in place of Al", "place": "2.3 Å from the electrode's outer plane at interface 1", "stack": "amorphous Al₂O₃ between Mo(110) electrodes with 6.2 more O per nm²", "series": ["XPS lines: Impurities in place of the oxide's cation at interface 1, in a stack of amorphous Al₂O₃ between Mo(110) electrodes with 6.2 more O per nm², by the element", "XPS lines: Ti in place of the oxide's cation at the interface, for amorphous Al₂O₃ between electrodes, by the electrode"], "model": "The clean cell has 259 atoms and an area of 112 Å², with sides of 10.3 and 10.9 Å. It repeats the electrode and the oxide with no vacuum, so it's a shorted capacitor with two interfaces, whose outer planes of metal are 19.3 Å apart. The electrode is 5 atomic planes of bcc Mo(110). It has r²SCAN's lattice. The oxide has 7 O atoms beyond its formula for each interface. So thin a glass lies partly in layers along the electrodes. The learned potential PET-MAD melted the oxide and cooled it over 19 ps to its bulk's density, with springs that kept the electrode whole and the layers from mixing. r²SCAN took one of 3 such stacks, in which less space charge was frozen than in the lowest, tried 14 local disturbances on it (none of the last round lowered it by over 0.06 eV), and relaxed its atoms and period. It is one model, and a real interface has many structures. A barrier comes from a straight line through the oxide's inner potentials, extended towards the metal, though in a glass they can bend. ", "method": "XPS binding energies by ΔSCF in VASP 6.6.1, with plane waves to 420 eV and PAW potentials, in the meta-GGA r²SCAN, the meta-GGA LAK and the GGA PBEsol, each self-consistent. A binding energy is the total energy with one core electron taken from one atom, less the ground state's, with the atoms held. The valence electrons relax about the hole. The hole is spherical and has no spin, and the other core electrons are frozen, so there are no multiplets, spin–orbit splittings, satellites or widths. The structures were relaxed beforehand in our DFT code's r²SCAN. The runs have the one k-point (¼, ¼, 0), 0.2 eV of Gaussian smearing and no spin. The electron goes to the Fermi level, so the cell stays neutral. The hole's periodic images are removed by this study's own model of a Gaussian charge between grounded plates, with the oxide's calculated optical permittivity. The metal's electrons screen the hole, partly on its own atom, whose gain is counted in the bands within about 1 eV of the Fermi level. Holes are made only in the metal and within about 5.5 Å of it, since in so small a cell a further one and its images can pull the oxide's conduction band down to the Fermi level. The defect has the lowest form that a search found near its site, from starts that were built by rule or proposed by learned potentials. It's named as it was built, and its bonds show what it became. Only a few of the added and near atoms have a hole. Most near ones were picked for a bond to an added atom or for the largest change of their potential in our DFT code, so they aren't typical. The Fermi level sets its charge. Its own images are removed by that model too, with the static permittivity and a charge that is fitted to the far atoms' levels. The PAW files are Al_GW, Mo_sv, O and Ti_sv. Where mixing didn't settle, a run went on by direct minimisation, and any error from FEXCP is that first try's.", "known_errors": "Against measurements, this study's HSE06 values (r²SCAN's at metals) were off on average by 0.32 eV (28.4%) in 55 shifts of atoms at interfaces or defects (with the right sign in 50 of the 51 of 0.3 eV or more), 0.33 eV (12.1%) in 16 shifts between layers (with the right sign in 16 of the 16 of 0.3 eV or more) and 0.42 eV (42% of a typical shift of 1 eV) in 38 lines counted from another element's or from a metal's Fermi level. Our marks are 25% with nine right signs in ten for each of the first two groups, and 0.5 eV for the third. By those, the first misses. Without GeO₂'s values, whose miss led us to change Ge's PAW file, the first group was 0.29 eV (26.6%) off, and the first misses. 49 more measured values have no calculated one. A measured peak's assignment to a bonding is itself often inferred, and some were measured on another shell, as Ga's and Ge's 3d. Of the shifts in the first two groups, O's 12 were 0.50 eV (32.1%) off. As a test of the frozen core, HSE06's shifts between gas molecules were set against all-electron ΔSCF in PySCF: Ti 2p was, in one shift, 0.29 eV (7%) too large; O 1s was, on average over 15 shifts, 0.02 eV (1%) off; Mo 3d was, in one shift, 0.33 eV (7%) too large. The oxide's binding energies include this model's interface dipole, and are probably too high: against 18 measurements, such stacks' barriers for electrons in our DFT code's HSE06 were 0.8 eV off on average (25%) with oxidised interfaces and 1.3 eV (42%) with stoichiometric ones, mostly too low. In r²SCAN, in two stacks on Ru, a 4 × 4 mesh of k-points lowered the metal's line by 0.12 to 0.13 eV, which can be most of a metal atom's shift, and six of the oxide's by up to 0.06 eV (6% of a shift of 1 eV). In four stacks, twice the area moved eight of the oxide's lines by −0.07 to +0.12 eV. It raised most those whose hole draws part of an electron into the oxide, as happens where the barrier is low. ", "notes": ["With the defect, O97 lies 2.7 Å from its own site in the clean stack; 13 bonds beyond the defect's own atoms have formed or broken, so the changes include a rearrangement of the stack.", "A hole within 3.5 Å of the metal can take much of an electron from it. Its value is then that of this well-screened state, which lies up to about 1 eV under the poorly screened one, may hold only part of the line's intensity, and doesn't count in a mean line. That is so in r²SCAN, LAK and PBEsol for Ti260 with the defect."], "conventions": "A shift is positive where the binding energy is higher, and counts from a layer's mean line in the clean stack: O 1s from that of the amorphous Al₂O₃ and Mo 3d from that of the electrode. A mean line is that of the layer's regular inner atoms, with their mean initial state and the mean screening of up to three of them. In the oxide they are those 3 to 5.5 Å from the metal, which screens them more than it would a thick film, and so unevenly that this zero is uncertain by a few tenths of an eV. A shift's initial-state part is that of the core's Kohn–Sham level in the ground state, and its final-state part is the rest, which comes from how the hole is screened. Each binding energy is calculated as a difference from the same line in a gas, and put on an absolute scale by the measured Ti 2p₃/₂ at 465.4 eV in TiCl₄ (as given in Kahk, Faraday Discuss., 236, 364, 2022), O 1s at 539.9 eV in H₂O (as given in Huang, J. Chem. Theory Comput., 20, 7990, 2024) and Mo 3d₅/₂ at 233.9 eV in Mo(C₅H₅)₂H₂ (as given in Wiebelhaus, Inorg. Chem.). A shift uses no measured value. Bader charges are our DFT code's, in r²SCAN, without the hole. Atoms keep their numbers in the clean stack. A depth counts from the plane that divides two layers, which an interface's own atoms can lie on either side of. Added atoms follow the last. A change is an atom's binding energy with the defect, less its own in the clean stack. Places in Å count from the defect's centre, with z across the layers.", "mean_lines_of_the_clean_stack": [{"line": "Mo 3d", "layer": "electrode", "inner_atoms": 16, "of_which_a_hole_counts_in_the_mean": 1, "shift_eV": "the zero", "Mo 3d₅/₂ binding energy from the Fermi level, eV": {"r²SCAN": 228.07, "LAK": 228.12, "PBEsol": 228.13}, "standard_deviation_of_their_initial_state_shifts_in_PBEsol_eV": 0.01}, {"line": "O 1s", "layer": "amorphous Al₂O₃", "inner_atoms": 34, "of_which_a_hole_counts_in_the_mean": 3, "shift_eV": "the zero", "O 1s binding energy from the Fermi level, eV": {"r²SCAN": 531.95, "LAK": 531.96, "PBEsol": 531.96}, "standard_deviation_of_their_initial_state_shifts_in_PBEsol_eV": 0.45, "part of the line that is screening by the other layers, in the continuum model, eV": -0.55}], "the_same_atoms_in_the_clean_stack": [{"atom": "O97", "place": "3.2 Å into the amorphous Al₂O₃ from the electrode's outer plane at interface 1", "bonds_angstrom": {"Al142": 1.833, "Al113": 1.835, "Al217": 1.835}, "bond_angles_degrees": [91, 124, 145], "bader_charge": -1.73, "O 1s shift, eV": {"r²SCAN": -0.95, "LAK": -0.98, "PBEsol": -0.9}, "parts_of_PBEsol's_shift_eV": {"initial_state": -0.57, "final_state": -0.33}, "O 1s binding energy from the Fermi level, eV": {"r²SCAN": 531.0, "LAK": 530.98, "PBEsol": 531.06}, "its_gain_of_electrons_with_the_hole_in_r²SCAN": -0.01}, {"atom": "Mo71", "place": "in the electrode's outer plane at interface 1", "bonds_angstrom": {"O150": 2.061, "O247": 2.344, "Mo54": 2.575, "Mo51": 2.632, "Mo75": 2.679, "Mo65": 2.688, "Mo80": 2.81, "Mo49": 2.981, "Mo58": 3.17, "Mo67": 3.202, "Mo68": 3.226}, "bader_charge": 0.43, "Mo 3d shift, eV": {"r²SCAN": 0.05, "LAK": 0.04, "PBEsol": 0.05}, "parts_of_PBEsol's_shift_eV": {"initial_state": 0.12, "final_state": -0.07}, "Mo 3d₅/₂ binding energy from the Fermi level, eV": {"r²SCAN": 228.12, "LAK": 228.15, "PBEsol": 228.18}}], "with_the_defect": [{"place": "2.3 Å into the amorphous Al₂O₃ from the electrode's outer plane at interface 1", "new_bonds_angstrom": {"Mo67–O97": 2.18, "Mo71–Ti260": 3.02, "Mo77–O97": 2.07, "Mo78–O97": 2.07, "Mo80–Ti260": 3.37, "Al142–O150": 1.87, "O150–Al217": 1.83, "O150–Ti260": 1.87, "O214–Ti260": 1.95, "O227–Ti260": 1.97, "O251–Ti260": 2.0}, "broken_bonds_angstrom": {"Mo70–O150": 4.73, "Mo71–O150": 4.57, "Mo71–O247": 2.9, "Mo72–O163": 2.84, "Mo75–O150": 6.47, "Mo80–O165": 3.17, "O97–Al142": 2.63, "O97–Al217": 3.4}, "atoms_with_a_hole": [{"atom": "Ti260", "which": "added", "place": "2.3 Å into the amorphous Al₂O₃ from the electrode's outer plane at interface 1", "bonds_angstrom": {"O150": 1.869, "O214": 1.955, "O227": 1.965, "O251": 1.997, "Mo71": 3.018, "Mo80": 3.365}, "bader_charge": 1.94, "Ti 2p₃/₂ binding energy from the Fermi level, eV": {"r²SCAN": 455.79, "LAK": 455.69, "PBEsol": 456.12}, "its_gain_of_electrons_with_the_hole_in_r²SCAN": 1.18}, {"atom": "O97", "which": "3.3 Å from the defect's centre", "place": "1.3 Å outside the electrode's outer plane at interface 1", "bonds_angstrom": {"Mo77": 2.071, "Mo78": 2.073, "Mo67": 2.178}, "bond_angles_degrees": [77, 90, 90], "bader_charge": -1.23, "O 1s shift, eV": {"r²SCAN": -1.57, "LAK": -1.77, "PBEsol": -1.27}, "parts_of_PBEsol's_shift_eV": {"initial_state": 0.58, "final_state": -1.85}, "O 1s binding energy from the Fermi level, eV": {"r²SCAN": 530.38, "LAK": 530.19, "PBEsol": 530.69}, "change_eV": {"r²SCAN": -0.62, "LAK": -0.79, "PBEsol": -0.37}, "parts_of_PBEsol's_change_eV": {"initial_state": 1.16, "final_state": -1.53}}, {"atom": "Mo71", "which": "bonded to the added Ti", "place": "in the electrode's outer plane at interface 1", "bonds_angstrom": {"Mo70": 2.582, "Mo75": 2.596, "Mo54": 2.636, "Mo80": 2.719, "Mo51": 2.765, "Mo65": 2.828, "Ti260": 3.018, "Mo58": 3.044, "Mo49": 3.196, "Mo68": 3.219, "Mo67": 3.226}, "bader_charge": -0.07, "Mo 3d shift, eV": {"r²SCAN": -0.16, "LAK": -0.16, "PBEsol": -0.17}, "parts_of_PBEsol's_shift_eV": {"initial_state": -0.08, "final_state": -0.09}, "Mo 3d₅/₂ binding energy from the Fermi level, eV": {"r²SCAN": 227.91, "LAK": 227.96, "PBEsol": 227.96}, "change_eV": {"r²SCAN": -0.21, "LAK": -0.19, "PBEsol": -0.22}, "parts_of_PBEsol's_change_eV": {"initial_state": -0.19, "final_state": -0.03}}], "near_atoms_angstrom": {"Ti260": [0.0, 0.0, 0.0], "O150": [0.1, 1.62, 0.93], "O214": [0.59, -1.23, 1.4], "O227": [-1.72, -0.57, 0.77], "O251": [1.71, -0.2, -1.01], "Mo67": [0.89, 1.13, -2.38], "Al222": [-1.04, -1.82, 2.08], "Mo71": [-1.46, -1.07, -2.41], "Mo70": [1.06, -1.62, -2.37], "Al225": [-3.06, 0.54, 0.61], "O168": [2.75, 0.6, 1.45], "Al226": [2.21, -0.96, 2.1], "Al142": [1.76, 2.18, 1.57], "O97": [1.7, 2.63, -1.02], "Mo80": [-1.7, 1.64, -2.4], "O247": [-3.23, 0.83, -1.13], "Al217": [-0.64, 3.23, 1.38]}, "PBEsol's initial-state changes of the near atoms' lines, with no hole, eV": {"O150 1s": -0.54, "O214 1s": 0.35, "O227 1s": 0.5, "O251 1s": 0.29, "Mo67 3d": 0.25, "Al222 2p": 0.05, "Mo71 3d": -0.19, "Mo70 3d": -0.14, "Al225 2p": 0.02, "O168 1s": -0.02, "Al226 2p": 0.03, "Al142 2p": 0.17, "O97 1s": 1.16, "Mo80 3d": -0.09, "O247 1s": -0.18, "Al217 2p": -0.07}}], "agreement_of_the_functionals_on_the_changes": {"margin": 0.1, "all methods": {"on_each_atom's_sign": {"agree": 2, "disagree": 0}, "on_each_pair's_order": {"agree": 1, "disagree": 0}}, "LAK against r²SCAN": {"on_each_atom's_sign": {"agree": 2, "disagree": 0}, "on_each_pair's_order": {"agree": 1, "disagree": 0}, "mean_difference": -0.075, "mean_absolute_difference_as_percent_of_the_mean_size": 22.9, "mean_absolute_difference_in_changes_between_atoms_as_percent_of_their_mean_size": 46.3}, "PBEsol against r²SCAN": {"on_each_atom's_sign": {"agree": 2, "disagree": 0}, "on_each_pair's_order": {"agree": 1, "disagree": 0}, "mean_difference": 0.12, "mean_absolute_difference_as_percent_of_the_mean_size": 31.3, "mean_absolute_difference_in_changes_between_atoms_as_percent_of_their_mean_size": 63.4}}, "median minutes for one hole on 32 CPUs, with each functional starting from the last one's orbitals": {"PBEsol": 9.4, "r²SCAN": 5.1, "LAK": 5.1}, "run_times": ["single points of the ground state in VASP, in PBEsol, then r²SCAN, then LAK, 2 runs (259 atoms): 910 to 978 s each on 32 vCPUs (AMD EPYC, Intel Xeon).", "single points with a core hole in VASP, in PBEsol, then r²SCAN, then LAK, 9 runs (259 atoms): 802 to 1,702 s each on 32 vCPUs (AMD EPYC, Intel Xeon)."]}